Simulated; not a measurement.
{"formula": "Sc6Ru5Ge", "space_group": "Immm", "property": "electric field gradients and quadrupole couplings", "method": {"name": "r²SCAN", "program": "dft", "known_error": "In our tests on 74 crystals, 83 quadrupole couplings of various elements lay typically 10% from the measured ones, and within 25% four times in five, though small ones can be far off."}, "notes": ["The gradients are for atoms at rest. Vzz is the tensor's principal value of largest size. A coupling is the size of eQVzz/h, for the isotope's tabulated quadrupole moment Q (Stone, IAEA, INDC(NDS)-0833, 2021). A site's number counts its element's sites in the structure's order."], "caution": "Some of these results are doubtful; see the notes after them.", "values": {"sites": {"Sc1": {"Vzz_1e21_V_per_m2": 1.38, "asymmetry": 0.63, "Vzz_axis": "along a", "isotope": "45Sc", "quadrupole_coupling_size_MHz": 7.33, "highest_NQR_line_MHz": 1.5}, "Sc2": {"Vzz_1e21_V_per_m2": 1.07, "asymmetry": 0.0, "Vzz_axis": "along its bonds to Ge and Ru", "isotope": "45Sc", "quadrupole_coupling_size_MHz": 5.68, "highest_NQR_line_MHz": 1.22}, "Ru1": {"Vzz_1e21_V_per_m2": 9.83, "asymmetry": 0.39, "isotope": "101Ru", "quadrupole_coupling_size_MHz": 109, "highest_NQR_line_MHz": 31.9}, "Ru2": {"Vzz_1e21_V_per_m2": -0.4, "asymmetry": 0.74, "isotope": "101Ru", "quadrupole_coupling_size_MHz": 4.42, "highest_NQR_line_MHz": 1.22}, "Ru3": {"Vzz_1e21_V_per_m2": -5.15, "asymmetry": 0.11, "isotope": "101Ru", "quadrupole_coupling_size_MHz": 57.3, "highest_NQR_line_MHz": 17.1}, "Ge": {"Vzz_1e21_V_per_m2": 2.03, "asymmetry": 0.4, "isotope": "73Ge", "quadrupole_coupling_size_MHz": 9.61, "highest_NQR_line_MHz": 1.58}}}, "structure": {"cell": {"a": 4.519, "b": 6.507, "c": 13.556}, "sites": [["Sc", "4g", 0, 0.2351, 0], ["Sc", "8l", 0, 0.2572, 0.3288], ["Ru", "2b", 0, 0.5, 0.5], ["Ru", "4i", 0, 0, 0.1675], ["Ru", "4j", 0.5, 0, 0.3377], ["Ge", "2c", 0.5, 0.5, 0]], "relaxed_in": "r²SCAN", "starting_structure": "a calculated one from the Alexandria database"}, "ground_state": {"method": "r²SCAN", "program": "dft", "energy_above_hull_meV_per_atom": 0, "magnetic_order": "none"}, "notes_on_the_results": {"notes": ["At Ru1, Ru2, Ru3 and Ge, a coarser mesh of k-points may change the gradient by up to a quarter, or by 0.04 × 10²¹ V/m² where it is small."]}, "run_times": {"this_property": ["r²SCAN single point with electric field gradients, 2 runs (12 atoms): 9 s (480 k-points) and 21 s (960 k-points) on 16 vCPUs (AMD EPYC)."]}}